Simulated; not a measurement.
{"formula": "LaTa3O9", "space_group": "C2/m", "property": "shifts of the vibrations at Γ with pressure", "method": {"name": "harmonic modes at Γ, from force constants by perturbation theory in r²SCAN, in cells with 2% less and more volume, with the shape and atoms relaxed", "program": "The DFT code, with our own scripts for the modes and their slopes", "known_error": "In our tests on 14 insulators without moments, half of 62 measured slopes, all under 10 cm⁻¹ per GPa, were met within 0.4, and nine in ten within 1.1."}, "notes": ["A Grüneisen parameter is −d ln ν/d ln V, and a slope is that times the frequency over the bulk modulus, both at zero pressure and 0 K.", "A line whose frequency is imaginary or zero is given no shift.", "In our tests, two codes' Grüneisen parameters differed by up to 0.15 for lines above 170 cm⁻¹, and mostly by up to 0.4 for those from 90 to 150, and none under 90 was compared. For a line near 90 cm⁻¹ that pressure softens fast, they were −5.9 and −4.4.", "Polar modes are taken at their transverse frequencies.", "The cell's angles change too, so the axes' changes needn't add up to the volume's.", "A negative frequency is an imaginary one.", "Wavevectors q are in the reciprocal axes of the conventional cell.", "The values leave out spin–orbit coupling.", "The remaining notes are on the crystal's structure and ground state.", "The gap in r²SCAN is typically 20 to 30% too narrow, by our tests."], "caution": "Some of these results are doubtful; see the notes after them.", "values": {"highest_mode_slope_cm-1_per_GPa": 6.8, "highest_mode_gruneisen_parameter": 1.54, "least_gruneisen_parameter_of_modes_from_50_cm-1": -5.6, "modes": [{"frequency_cm-1": -13, "symmetry": "Bg", "allowed_in": "Raman", "gruneisen_parameter": null, "slope_cm-1_per_GPa": null, "kinetic_energy_and_motion": "O 71%, La 29%"}, {"frequency_cm-1": 59, "symmetry": "Bg", "allowed_in": "Raman", "gruneisen_parameter": 4.1, "slope_cm-1_per_GPa": 1.1, "kinetic_energy_and_motion": "Ta 96%"}, {"frequency_cm-1": 68, "symmetry": "Ag", "allowed_in": "Raman", "gruneisen_parameter": 2.7, "slope_cm-1_per_GPa": 0.8, "kinetic_energy_and_motion": "Ta 95%"}, {"frequency_cm-1": 78, "symmetry": "Bu", "allowed_in": "infrared", "gruneisen_parameter": 2.1, "slope_cm-1_per_GPa": 0.7, "kinetic_energy_and_motion": "La 40%, Ta 39%, O 21%"}, {"frequency_cm-1": 84, "symmetry": "Au", "allowed_in": "infrared", "gruneisen_parameter": 5.5, "slope_cm-1_per_GPa": 2.1, "kinetic_energy_and_motion": "La 64%, O 29%"}, {"frequency_cm-1": 94, "symmetry": "Ag", "allowed_in": "Raman", "gruneisen_parameter": 2.2, "slope_cm-1_per_GPa": 0.9, "kinetic_energy_and_motion": "La 51%, Ta 43%"}, {"frequency_cm-1": 104, "symmetry": "Ag", "allowed_in": "Raman", "gruneisen_parameter": 2.9, "slope_cm-1_per_GPa": 1.4, "kinetic_energy_and_motion": "La 85%"}, {"frequency_cm-1": 107, "symmetry": "Bg", "allowed_in": "Raman", "gruneisen_parameter": 1.8, "slope_cm-1_per_GPa": 0.9, "kinetic_energy_and_motion": "La 56%, O 27%, Ta 17%"}, {"frequency_cm-1": 114, "symmetry": "Au", "allowed_in": "infrared", "gruneisen_parameter": 5.2, "slope_cm-1_per_GPa": 2.7, "kinetic_energy_and_motion": "O 75%, Ta 24%"}, {"frequency_cm-1": 118, "symmetry": "Au", "allowed_in": "infrared", "gruneisen_parameter": -5.6, "slope_cm-1_per_GPa": -3.0, "kinetic_energy_and_motion": "O 76%"}, {"frequency_cm-1": 118, "symmetry": "Bg", "allowed_in": "Raman", "gruneisen_parameter": -4.7, "slope_cm-1_per_GPa": -2.5, "kinetic_energy_and_motion": "O 89%"}, {"frequency_cm-1": 126, "symmetry": "Ag", "allowed_in": "Raman", "gruneisen_parameter": 0.9, "slope_cm-1_per_GPa": 0.5, "kinetic_energy_and_motion": "O 41%, Ta 33%, La 27%"}, {"frequency_cm-1": 128, "symmetry": "Bu", "allowed_in": "infrared", "gruneisen_parameter": 4.0, "slope_cm-1_per_GPa": 2.3, "kinetic_energy_and_motion": "Ta 47%, La 36%, O 17%"}, {"frequency_cm-1": 132, "symmetry": "Bu", "allowed_in": "infrared", "gruneisen_parameter": -1.6, "slope_cm-1_per_GPa": -1.0, "kinetic_energy_and_motion": "O 63%, Ta 19%, La 18%"}, {"frequency_cm-1": 143, "symmetry": "Au", "allowed_in": "infrared", "gruneisen_parameter": -2.1, "slope_cm-1_per_GPa": -1.4, "kinetic_energy_and_motion": "O 82%, Ta 18%"}, {"frequency_cm-1": 144, "symmetry": "Bu", "allowed_in": "infrared", "gruneisen_parameter": 3.0, "slope_cm-1_per_GPa": 1.9, "kinetic_energy_and_motion": "O 45%, Ta 31%, La 24%"}, {"frequency_cm-1": 149, "symmetry": "Ag", "allowed_in": "Raman", "gruneisen_parameter": -2.0, "slope_cm-1_per_GPa": -1.4, "kinetic_energy_and_motion": "O 60%, Ta 34%"}, {"frequency_cm-1": 151, "symmetry": "Bg", "allowed_in": "Raman", "gruneisen_parameter": -4.0, "slope_cm-1_per_GPa": -2.7, "kinetic_energy_and_motion": "O 87%"}, {"frequency_cm-1": 154, "symmetry": "Bu", "allowed_in": "infrared", "gruneisen_parameter": 0.5, "slope_cm-1_per_GPa": 0.3, "kinetic_energy_and_motion": "O 43%, Ta 42%, La 15%"}, {"frequency_cm-1": 155, "symmetry": "Bg", "allowed_in": "Raman", "gruneisen_parameter": -1.3, "slope_cm-1_per_GPa": -0.9, "kinetic_energy_and_motion": "O 76%, Ta 21%"}, {"frequency_cm-1": 158, "symmetry": "Au", "allowed_in": "infrared", "gruneisen_parameter": -4.2, "slope_cm-1_per_GPa": -3.0, "kinetic_energy_and_motion": "O 99%"}, {"frequency_cm-1": 174, "symmetry": "Bu", "allowed_in": "infrared", "gruneisen_parameter": 2.76, "slope_cm-1_per_GPa": 2.2, "kinetic_energy_and_motion": "O 62%, Ta 31%"}, {"frequency_cm-1": 190, "symmetry": "Bg", "allowed_in": "Raman", "gruneisen_parameter": 0.99, "slope_cm-1_per_GPa": 0.8, "kinetic_energy_and_motion": "O 98%"}, {"frequency_cm-1": 192, "symmetry": "Ag", "allowed_in": "Raman", "gruneisen_parameter": 1.3, "slope_cm-1_per_GPa": 1.1, "kinetic_energy_and_motion": "Ta 52%, O 41%"}, {"frequency_cm-1": 193, "symmetry": "Au", "allowed_in": "infrared", "gruneisen_parameter": -0.3, "slope_cm-1_per_GPa": -0.3, "kinetic_energy_and_motion": "O 71%, Ta 29%"}, {"frequency_cm-1": 198, "symmetry": "Bu", "allowed_in": "infrared", "gruneisen_parameter": 2.67, "slope_cm-1_per_GPa": 2.4, "kinetic_energy_and_motion": "O 70%, Ta 15%, La 15%"}, {"frequency_cm-1": 199, "symmetry": "Ag", "allowed_in": "Raman", "gruneisen_parameter": 1.3, "slope_cm-1_per_GPa": 1.2, "kinetic_energy_and_motion": "O 87%"}, {"frequency_cm-1": 218, "symmetry": "Au", "allowed_in": "infrared", "gruneisen_parameter": -1.96, "slope_cm-1_per_GPa": -1.9, "kinetic_energy_and_motion": "O 97%"}, {"frequency_cm-1": 220, "symmetry": "Bu", "allowed_in": "infrared", "gruneisen_parameter": -2.35, "slope_cm-1_per_GPa": -2.3, "kinetic_energy_and_motion": "O 97%"}, {"frequency_cm-1": 225, "symmetry": "Ag", "allowed_in": "Raman", "gruneisen_parameter": 1.56, "slope_cm-1_per_GPa": 1.6, "kinetic_energy_and_motion": "Ta 72%, O 27%"}, {"frequency_cm-1": 231, "symmetry": "Au", "allowed_in": "infrared", "gruneisen_parameter": 0.1, "slope_cm-1_per_GPa": 0.1, "kinetic_energy_and_motion": "Ta 55%, O 43%"}, {"frequency_cm-1": 234, "symmetry": "Bu", "allowed_in": "infrared", "gruneisen_parameter": 1.23, "slope_cm-1_per_GPa": 1.3, "kinetic_energy_and_motion": "Ta 82%"}, {"frequency_cm-1": 239, "symmetry": "Bu", "allowed_in": "infrared", "gruneisen_parameter": 1.46, "slope_cm-1_per_GPa": 1.6, "kinetic_energy_and_motion": "Ta 84%"}, {"frequency_cm-1": 241, "symmetry": "Bg", "allowed_in": "Raman", "gruneisen_parameter": 0.61, "slope_cm-1_per_GPa": 0.7, "kinetic_energy_and_motion": "Ta 75%, O 22%"}, {"frequency_cm-1": 243, "symmetry": "Ag", "allowed_in": "Raman", "gruneisen_parameter": 0.42, "slope_cm-1_per_GPa": 0.5, "kinetic_energy_and_motion": "Ta 64%, O 29%"}, {"frequency_cm-1": 252, "symmetry": "Au", "allowed_in": "infrared", "gruneisen_parameter": -0.13, "slope_cm-1_per_GPa": -0.1, "kinetic_energy_and_motion": "O 72%, Ta 27%"}, {"frequency_cm-1": 253, "symmetry": "Bu", "allowed_in": "infrared", "gruneisen_parameter": 0.52, "slope_cm-1_per_GPa": 0.6, "kinetic_energy_and_motion": "Ta 58%, O 41%"}, {"frequency_cm-1": 258, "symmetry": "Bg", "allowed_in": "Raman", "gruneisen_parameter": 0.01, "slope_cm-1_per_GPa": 0.0, "kinetic_energy_and_motion": "O 51%, Ta 45%"}, {"frequency_cm-1": 259, "symmetry": "Ag", "allowed_in": "Raman", "gruneisen_parameter": 1.01, "slope_cm-1_per_GPa": 1.2, "kinetic_energy_and_motion": "Ta 77%, O 16%"}, {"frequency_cm-1": 259, "symmetry": "Au", "allowed_in": "infrared", "gruneisen_parameter": 0.46, "slope_cm-1_per_GPa": 0.5, "kinetic_energy_and_motion": "Ta 54%, O 44%"}, {"frequency_cm-1": 268, "symmetry": "Ag", "allowed_in": "Raman", "gruneisen_parameter": 0.89, "slope_cm-1_per_GPa": 1.1, "kinetic_energy_and_motion": "Ta 68%, O 27%"}, {"frequency_cm-1": 289, "symmetry": "Bg", "allowed_in": "Raman", "gruneisen_parameter": 0.25, "slope_cm-1_per_GPa": 0.3, "kinetic_energy_and_motion": "O 83%, Ta 15%"}, {"frequency_cm-1": 297, "symmetry": "Au", "allowed_in": "infrared", "gruneisen_parameter": 0.0, "slope_cm-1_per_GPa": 0.0, "kinetic_energy_and_motion": "O 99%"}, {"frequency_cm-1": 307, "symmetry": "Bu", "allowed_in": "infrared", "gruneisen_parameter": 0.27, "slope_cm-1_per_GPa": 0.4, "kinetic_energy_and_motion": "O 100%"}, {"frequency_cm-1": 334, "symmetry": "Bu", "allowed_in": "infrared", "gruneisen_parameter": 0.02, "slope_cm-1_per_GPa": 0.0, "kinetic_energy_and_motion": "O 96%"}, {"frequency_cm-1": 337, "symmetry": "Bg", "allowed_in": "Raman", "gruneisen_parameter": -0.42, "slope_cm-1_per_GPa": -0.6, "kinetic_energy_and_motion": "O 97%"}, {"frequency_cm-1": 344, "symmetry": "Ag", "allowed_in": "Raman", "gruneisen_parameter": -0.14, "slope_cm-1_per_GPa": -0.2, "kinetic_energy_and_motion": "O 97%"}, {"frequency_cm-1": 350, "symmetry": "Au", "allowed_in": "infrared", "gruneisen_parameter": 0.01, "slope_cm-1_per_GPa": 0.0, "kinetic_energy_and_motion": "O 98%"}, {"frequency_cm-1": 392, "symmetry": "Au", "allowed_in": "infrared", "gruneisen_parameter": 0.64, "slope_cm-1_per_GPa": 1.1, "kinetic_energy_and_motion": "O 98%"}, {"frequency_cm-1": 407, "symmetry": "Ag", "allowed_in": "Raman", "gruneisen_parameter": 0.19, "slope_cm-1_per_GPa": 0.3, "kinetic_energy_and_motion": "O 98%"}, {"frequency_cm-1": 407, "symmetry": "Bu", "allowed_in": "infrared", "gruneisen_parameter": 0.25, "slope_cm-1_per_GPa": 0.5, "kinetic_energy_and_motion": "O 98%"}, {"frequency_cm-1": 421, "symmetry": "Bu", "allowed_in": "infrared", "gruneisen_parameter": 0.36, "slope_cm-1_per_GPa": 0.7, "kinetic_energy_and_motion": "O 98%"}, {"frequency_cm-1": 425, "symmetry": "Ag", "allowed_in": "Raman", "gruneisen_parameter": 0.38, "slope_cm-1_per_GPa": 0.7, "kinetic_energy_and_motion": "O 84%, Ta 15%"}, {"frequency_cm-1": 427, "symmetry": "Ag", "allowed_in": "Raman", "gruneisen_parameter": 0.32, "slope_cm-1_per_GPa": 0.6, "kinetic_energy_and_motion": "O 96%"}, {"frequency_cm-1": 432, "symmetry": "Bg", "allowed_in": "Raman", "gruneisen_parameter": 0.72, "slope_cm-1_per_GPa": 1.4, "kinetic_energy_and_motion": "O 97%"}, {"frequency_cm-1": 472, "symmetry": "Ag", "allowed_in": "Raman", "gruneisen_parameter": 0.8, "slope_cm-1_per_GPa": 1.7, "kinetic_energy_and_motion": "O 92%"}, {"frequency_cm-1": 484, "symmetry": "Bu", "allowed_in": "infrared", "gruneisen_parameter": 0.67, "slope_cm-1_per_GPa": 1.5, "kinetic_energy_and_motion": "O 95%"}, {"frequency_cm-1": 500, "symmetry": "Ag", "allowed_in": "Raman", "gruneisen_parameter": 2.79, "slope_cm-1_per_GPa": 6.3, "kinetic_energy_and_motion": "O 99%; stretches Ta–O"}, {"frequency_cm-1": 571, "symmetry": "Bu", "allowed_in": "infrared", "gruneisen_parameter": 2.19, "slope_cm-1_per_GPa": 5.6, "kinetic_energy_and_motion": "O 100%; stretches Ta–O"}, {"frequency_cm-1": 571, "symmetry": "Bg", "allowed_in": "Raman", "gruneisen_parameter": 2.89, "slope_cm-1_per_GPa": 7.4, "kinetic_energy_and_motion": "O 100%; stretches Ta–O"}, {"frequency_cm-1": 574, "symmetry": "Bu", "allowed_in": "infrared", "gruneisen_parameter": 2.7, "slope_cm-1_per_GPa": 7.0, "kinetic_energy_and_motion": "O 99%; stretches Ta–O"}, {"frequency_cm-1": 595, "symmetry": "Au", "allowed_in": "infrared", "gruneisen_parameter": 2.54, "slope_cm-1_per_GPa": 6.8, "kinetic_energy_and_motion": "O 100%; stretches Ta–O"}, {"frequency_cm-1": 598, "symmetry": "Bu", "allowed_in": "infrared", "gruneisen_parameter": 2.48, "slope_cm-1_per_GPa": 6.7, "kinetic_energy_and_motion": "O 99%; stretches Ta–O"}, {"frequency_cm-1": 601, "symmetry": "Ag", "allowed_in": "Raman", "gruneisen_parameter": 2.55, "slope_cm-1_per_GPa": 6.9, "kinetic_energy_and_motion": "O 99%; stretches Ta–O"}, {"frequency_cm-1": 604, "symmetry": "Bg", "allowed_in": "Raman", "gruneisen_parameter": 3.04, "slope_cm-1_per_GPa": 8.3, "kinetic_energy_and_motion": "O 100%; stretches Ta–O"}, {"frequency_cm-1": 616, "symmetry": "Au", "allowed_in": "infrared", "gruneisen_parameter": 2.8, "slope_cm-1_per_GPa": 7.8, "kinetic_energy_and_motion": "O 100%; stretches Ta–O"}, {"frequency_cm-1": 647, "symmetry": "Au", "allowed_in": "infrared", "gruneisen_parameter": 2.89, "slope_cm-1_per_GPa": 8.4, "kinetic_energy_and_motion": "O 100%; stretches Ta–O"}, {"frequency_cm-1": 657, "symmetry": "Bg", "allowed_in": "Raman", "gruneisen_parameter": 2.81, "slope_cm-1_per_GPa": 8.3, "kinetic_energy_and_motion": "O 100%; stretches Ta–O"}, {"frequency_cm-1": 669, "symmetry": "Ag", "allowed_in": "Raman", "gruneisen_parameter": 2.92, "slope_cm-1_per_GPa": 8.8, "kinetic_energy_and_motion": "O 98%; stretches Ta–O"}, {"frequency_cm-1": 677, "symmetry": "Bu", "allowed_in": "infrared", "gruneisen_parameter": 2.85, "slope_cm-1_per_GPa": 8.7, "kinetic_energy_and_motion": "O 99%; stretches Ta–O"}, {"frequency_cm-1": 907, "symmetry": "Bu", "allowed_in": "infrared", "gruneisen_parameter": 1.67, "slope_cm-1_per_GPa": 6.8, "kinetic_energy_and_motion": "O 99%; stretches Ta–O"}, {"frequency_cm-1": 914, "symmetry": "Ag", "allowed_in": "Raman", "gruneisen_parameter": 1.64, "slope_cm-1_per_GPa": 6.8, "kinetic_energy_and_motion": "O 99%; stretches Ta–O"}, {"frequency_cm-1": 928, "symmetry": "Bu", "allowed_in": "infrared", "gruneisen_parameter": 1.66, "slope_cm-1_per_GPa": 7.0, "kinetic_energy_and_motion": "O 98%; stretches Ta–O"}, {"frequency_cm-1": 974, "symmetry": "Bu", "allowed_in": "infrared", "gruneisen_parameter": 1.54, "slope_cm-1_per_GPa": 6.8, "kinetic_energy_and_motion": "O 99%; stretches Ta–O"}, {"frequency_cm-1": 974, "symmetry": "Ag", "allowed_in": "Raman", "gruneisen_parameter": 1.54, "slope_cm-1_per_GPa": 6.8, "kinetic_energy_and_motion": "O 99%; stretches Ta–O"}], "bulk_modulus_GPa": 221, "percent_change_of_axes_for_1_percent_of_volume": {"a": 0.35, "b": 0.35, "c": 0.31}}, "structure": {"cell": {"a": 16.651, "b": 5.541, "c": 9.689, "beta": 125.02}, "sites": [["La", "4i", 0.1681, 0, 0.0008], ["Ta", "4i", 0.0846, 0, 0.2518], ["Ta", "4i", 0.2473, 0, 0.734], ["Ta", "4i", 0.424, 0, 0.26], ["O", "2a", 0, 0, 0], ["O", "2d", 0, 0.5, 0.5], ["O", "4i", 0.1656, 0, 0.4963], ["O", "4i", 0.3248, 0, 0.0004], ["O", "8j", 0.0091, 0.2406, 0.7673], ["O", "8j", 0.165, 0.2412, 0.233], ["O", "8j", 0.1734, 0.2495, 0.7703]], "relaxed_in": "r²SCAN", "starting_structure": "a calculated one from the Materials Project"}, "ground_state": {"method": "r²SCAN", "program": "dft", "energy_above_hull_meV_per_atom": 16, "magnetic_order": "none"}, "notes_on_the_results": {"notes": ["The lowest frequency is too near zero to tell whether the crystal would distort, since for such a vibration a real one under 28 cm⁻¹ can't be told from an imaginary one.", "Its harmonic spectrum, by frozen waves, has a mode of 86i cm⁻¹ at the zone-boundary point q = (1, 0, 0), so the crystal may distort at 0 K, and all of this is for the undistorted structure.", "The remaining notes are on the crystal's structure and ground state.", "The crystal lies 16 meV per atom above another structure of this formula, one built by analogy with a form of PrTa₃O₉, in space group P2_1/m.", "Another structure of this formula, a measured one (COD 1540895) in space group Pnma, lies 12 meV per atom below the crystal."]}, "run_times": {"this_property": ["r²SCAN relaxation in a fixed cell, 9 runs (26 atoms, 120 k-points): from 17 s (4 steps) to 34 s (6 steps) on 16 vCPUs (AMD EPYC), summing to 4.0 min.", "r²SCAN DFPT Γ-point phonons with their ground state, 3 runs (26 atoms, 36 k-points): 79 s to 1.8 min each on 16 vCPUs (Intel Xeon), summing to 4.7 min.", "Together these used 2.3 vCPU-hours."]}}